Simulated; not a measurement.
{"formula": "Y2CrMnSi2C", "space_group": "Cm", "property": "relaxed structure and formation energy", "method": {"name": "r²SCAN", "program": "dft", "known_error": "On magnetic metals in our tests, it missed measured formation enthalpies by 0.08 eV per atom and volumes by 2% on average. Its competing phases and elements may have used any of our builds. Put on one zero, their energies agreed within 0.13 meV per atom in nine of ten, but about one magnetic run in fifty ended in another state."}, "notes": ["A learned potential took the relaxation's first steps, and DFT finished it. No distortion of lower symmetry was looked for, except any that an order of spins or orbitals brings, so the crystal may be unstable against one.", "The hull is built from a list of measured and predicted phases of these elements, in the same method. Most of those were relaxed by a learned potential and then loosely by DFT, which in a few left the potential's cell as it was.", "In our tests the cohesive energies of 22 transition metals missed by 0.4 eV per atom on average, and a compound carries its elements' errors in proportion.", "The states at the Fermi level are averaged over about 0.1 eV.", "A label such as Y1 counts that element's sites, in the structure's order.", "Our list of phases has no other structure of this formula, so none was compared.", "r²SCAN puts the magnetic metals Cr, Fe and Co too low in energy beside many of their compounds, so one that has been made can seem unstable, most of all where that element is among its competing phases. In our tests, the formation energies of CoSb, Co₂P, Zr₂Co, HfCo₂, FeGe, FeSi and Cr₃Si lay about 0.1 to 0.2 eV per atom above measured ones, but those of Pt's alloys with Cr or Fe (CrPt₃, FePt, FePt₃ and Fe₃Pt) lay about as far below.", "r²SCAN can give a metal moments that are too large, or that the real one lacks, and can choose the wrong order."], "values": {"formation_energy_eV_per_atom": -0.622, "energy_above_hull_meV_per_atom": 3, "cohesive_energy_eV_per_atom": 5.18, "band_gap_eV": 0.0, "states_at_fermi_level_per_eV_per_atom": 0.24, "unenhanced_sommerfeld_coefficient_mJ_per_K2_per_mol_of_atoms": 0.56, "density_g_per_cm3": 5.07, "volume_Å3_per_atom": 16.51, "magnetic_order": "ferrimagnetic", "kind_of_order_is_decided_in_this_method": true, "net_moment_μB_per_formula_unit": 0.35, "dimensions_of_bonding": 3, "is_polar": true, "nearest_neighbours_Å": {"Cr–C": 1.9, "Mn–C": 1.93, "Mn–Si": 2.43, "Cr–Si": 2.44, "Y–C": 2.55}, "neighbours": {"Y1": "2 C at 2.55 Å (97° apart), 5 Si (2 at 3.02, 1 at 3.05 and 2 at 3.06 Å), 2 Mn at 3.13 Å, 3 Cr (2 at 3.24 and 1 at 3.29 Å) and 1 Y at 3.38 Å", "Y2": "2 C at 2.55 Å (97° apart), 5 Si (2 at 3.01, 1 at 3.03 and 2 at 3.07 Å), 2 Cr at 3.14 Å, 3 Mn (2 at 3.24 and 1 at 3.29 Å) and 1 Y at 3.38 Å", "Cr": "1 C at 1.90 Å, 3 Si (2 at 2.44 and 1 at 2.49 Å), 2 Mn at 2.72 Å and 5 Y (2 at 3.14, 2 at 3.24 and 1 at 3.29 Å)", "Mn": "1 C at 1.93 Å, 3 Si (2 at 2.43 and 1 at 2.49 Å), 2 Cr at 2.72 Å and 5 Y (2 at 3.13, 2 at 3.24 and 1 at 3.29 Å)", "Si1": "2 Mn at 2.43 Å, 1 Si at 2.47 Å, 1 Cr at 2.49 Å and 5 Y (2 at 3.02, 1 at 3.03 and 2 at 3.07 Å)", "Si2": "2 Cr at 2.44 Å, 1 Si at 2.47 Å, 1 Mn at 2.49 Å and 5 Y (2 at 3.01, 1 at 3.05 and 2 at 3.06 Å)", "C": "1 Cr at 1.90 Å, 1 Mn at 1.93 Å (Cr–C–Mn 179°) and 4 Y at 2.55 Å [CCrMnY₄ octahedron, angles 83 to 97°]"}, "shortest_distances_of_other_pairs_Å": {"Cr–Cr": 3.82, "Mn–Mn": 3.82}, "lowest_mixture_of_other_formulas": [{"formula": "Y2Cr2Si2C", "space_group": "C2/m", "share_of_atoms": 0.5, "formation_energy_eV_per_atom": -0.595, "structure_is_from": "Alexandria"}, {"formula": "Y2Mn2Si2C", "space_group": "C2/m", "share_of_atoms": 0.5, "formation_energy_eV_per_atom": -0.654, "structure_is_from": "OQMD"}], "energy_above_that_mixture_meV_per_atom": 3}, "structure": {"cell": {"a": 10.852, "b": 3.815, "c": 7.024, "beta": 127.37}, "sites": [["Y", "2a", 0, 0, 0], ["Y", "2a", 0.1377, 0, 0.5794], ["Cr", "2a", 0.3645, 0, 0.2056], ["Mn", "2a", 0.7724, 0, 0.3719], ["Si", "2a", 0.4295, 0, 0.6127], ["Si", "2a", 0.7056, 0, 0.9645], ["C", "2a", 0.567, 0, 0.2895]], "relaxed_in": "r²SCAN", "before_relaxation": {"source": "a calculated one from the Open Quantum Materials Database", "space_group": "Cm", "cell": {"a": 10.668, "b": 3.784, "c": 6.944, "beta": 126.96}, "sites": [["Y", "2a", 0, 0, 0], ["Y", "2a", 0.1398, 0, 0.5883], ["Cr", "2a", 0.3687, 0, 0.2142], ["Mn", "2a", 0.7733, 0, 0.3748], ["Si", "2a", 0.4247, 0, 0.607], ["Si", "2a", 0.7108, 0, 0.9796], ["C", "2a", 0.5718, 0, 0.2956]]}}, "notes_on_the_results": {"notes": ["The formation energy is relative to hcp Y (ferromagnetic in r²SCAN, unlike the real metal; the moments lower that metal by about 40 meV per Y atom), antiferromagnetic bcc Cr, antiferromagnetic δ-Mn (lower in r²SCAN than its usual form), diamond Si and graphite.", "Its electrons could fill whole bands, but these overlap the next by at least 1.18 eV."]}, "run_times": {"relaxation_and_ground_state": ["The learned potential PET-OMat, first guess at the structure, which DFT may not use (7 atoms): 10 s on 4 vCPUs (AMD EPYC).", "r²SCAN single point, 2 runs (7 atoms): 16 s (100 k-points, spin-polarised) and 16 s (400 k-points, light settings) on 4 vCPUs (AMD EPYC).", "r²SCAN single point, 29 runs (spin-polarised): from 9 s (7 atoms, 400 k-points, light settings) to 46 s (14 atoms, 200 k-points, light settings) on 16 vCPUs (AMD EPYC), summing to 9.7 min.", "r²SCAN relaxation, 8 runs (spin-polarised): from 15 s (7 atoms, 360 k-points, 2 steps) to 43 s (14 atoms, 180 k-points, 8 steps) on 16 vCPUs (AMD EPYC), summing to 3.8 min.", "r²SCAN single point, 4 runs (spin-polarised, light settings): from 32 s (7 atoms, 400 k-points) to 3.5 min (14 atoms, 200 k-points) on 16 vCPUs (AMD EPYC), summing to 7.9 min.", "r²SCAN single point (7 atoms, 80 k-points, spin-polarised): 3.1 min on 4 vCPUs (AMD EPYC).", "r²SCAN single point with band energies (7 atoms, 756 k-points, bands at 482 k-points, spin-polarised): 25 s on 16 vCPUs (AMD EPYC).", "Together these used 6.1 vCPU-hours."]}}